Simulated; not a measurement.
{"formula": "CsCrUO6(OH)·H2O", "space_group": "P2_1/c", "property": "band gap", "method": {"name": "HSE06, without phonons or spin–orbit coupling, but for the values that name the coupling", "program": "dft", "known_error": ""}, "notes": ["The change that spin–orbit coupling makes to the gap is from HSE06 made self-consistent with it.", "HSE06's band edges weren't searched for again with the coupling, so its gap with that may really be narrower.", "Coordinates of k are in the reciprocal axes of the conventional cell."], "caution": "The crystal's structure or ground state is in some doubt; see the notes after the results.", "values": {"band_gap_eV": 3.89, "gap_type": "direct", "valence_top_at": "zone-boundary point k = (0.5, 0, 0)", "conduction_bottom_at": "zone-boundary point k = (0.5, 0, 0)", "least_direct_gap_eV": 3.89, "band_gap_with_spin_orbit_eV": 3.76, "least_direct_gap_with_spin_orbit_eV": 3.76}, "structure": {"cell": {"a": 8.373, "b": 11.789, "c": 9.37, "beta": 111.95}, "sites": [["Cs", "4e", 0.0791, 0.2107, 0.4795], ["Cr", "4e", 0.3118, 0.6428, 0.4857], ["U", "4e", 0.4761, 0.5755, 0.1786], ["O", "4e", 0.0445, 0.5948, 0.7677], ["O", "4e", 0.1183, 0.6164, 0.3714], ["O", "4e", 0.2794, 0.5003, 0.1418], ["O", "4e", 0.3288, 0.1535, 0.2874], ["O", "4e", 0.3097, 0.7431, 0.0869], ["O", "4e", 0.3883, 0.5347, 0.6024], ["O", "4e", 0.4138, 0.5836, 0.9091], ["O", "4e", 0.4355, 0.6702, 0.3865], ["H", "4e", 0.0067, 0.0235, 0.7789], ["H", "4e", 0.1684, 0.582, 0.8099], ["H", "4e", 0.4328, 0.6586, 0.8754]], "relaxed_in": "r²SCAN", "starting_structure": "a measured one from the Crystallography Open Database"}, "ground_state": {"method": "r²SCAN", "program": "dft", "energy_above_hull_meV_per_atom": 0, "band_gap_eV": 2.46, "band_gap_with_spin_orbit_eV": 2.18, "magnetic_order": "none"}, "notes_on_the_results": {"notes": ["A uranyl group also absorbs light from about 2.5 eV (Skrodzki et al., 2018, Sci. Rep. 8, 11629), by an excitation within the group, which a band gap leaves out.", "The remaining notes are on the crystal's structure and ground state.", "The ground state's band edges weren't searched for again with spin–orbit coupling, so its gap with that may be too wide."]}, "run_times": {"this_property": ["HSE06 single point with band energies, 2 runs (56 atoms): 3.5 min (6 k-points, bands at 2 k-points) and 7.1 min (8 k-points, bands at 5 k-points) on 32 vCPUs (AMD EPYC).", "HSE06+SOC single point with band energies (56 atoms, 6 k-points, bands at 2 k-points): 23 min on 32 vCPUs (Intel Xeon).", "Together these used 18 vCPU-hours."]}}